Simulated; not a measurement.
{"material": "ZrRu on AlGaN₂(000-1)", "family": "contacts to nitride semiconductors", "design": {"semiconductor": "AlGaN2", "face": "(000-1)", "contact": "ZrRu"}, "name": "ZrRu on AlGaN₂(000-1)", "semiconductor": "AlGaN2", "semiconductor_face": "(000-1)", "contact": "ZrRu", "contact_structure": "relaxed from COD 1539013", "contact_space_group": "Pm-3m", "spin": "none, so any magnetic order is left out", "terminating_element": null, "segregated_element": null, "method": "Periodic cells of alternating semiconductor and contact, each with two interfaces and its own orientation of the contact, which takes the strain. The learned potential PET-MAD chose each cell's endings and arrangement. Our DFT code then relaxed all but the semiconductor's middle in r²SCAN (PAW, 480 eV). A barrier joins r²SCAN's Fermi level to the bulk's HSE06 band edges through the electrostatic potential in that middle, with spin–orbit coupling in the valence edge. It is the named face's, and the interface energy is the mean of that face's and the opposite one's. The interface energy is against the bulk semiconductor and the strained contact, whose strain energy is the learned potential's, at the chemical potentials given, which are in the middle of any range that is left free, and against the pure element for any added atoms. That with no reservoir has each cell at the potentials that favour it least, of those that the two crystals allow with the difference between the two mixed elements held as given. A relaxation has settled once its forces are under 0.12 eV/Å and the next step promises under 0.03 eV, or once they are under 0.35 eV/Å and two steps have gained under 0.03 eV.", "check_against_measurements": {"summary": "This method failed its comparison with measurements on such contacts. Against published electron barriers of 13 contacts on GaN and AlN, it was 1.16 eV off (root mean square), though studies of n-type and p-type layers differ by more than that among themselves. Within one study, the difference between two contacts was 1.00 eV off, which is worse than the 0.42 eV of predicting none. AlGaN₂, BN, most compounds and interface energies are unchecked. That comparison came before the search was made to favour stoichiometric faces, and a rerun of most of its cases was still worse than predicting none. The calculated gaps of GaN and AlN are 3.15 and 5.61 eV, against a measured 3.43 (Liu et al., MRS Proceedings) and 6.02 (Physical Review B 82, 075208, 2010). So these values are this method's, and aren't known to be a real contact's.", "properties": {}}, "notes": ["across this face the ordered alloy is a stack of pure planes, and each face is tried with only three of its four endings, so which parent compound's layer the contact meets, and a surplus of up to a plane, needn't be a preference", "on this polar face the barrier is rough, as the potential's slope in the semiconductor's middle is followed in a straight line to the face", "every interface is clean and at 0 K; the search lets the outer 3 to 4 Å of each crystal mix, which for a reactive metal can take up most or all of the contact, as that may be only 11 Å thick", "the search is short and can miss the lowest arrangement, and the barriers have no image lowering or band bending", "the k-mesh is shifted to leave out the zone's centre, so states at a band's very edge aren't sampled; a negative barrier means that the Fermi level lies in the band, and its size is rough", "VASP supplied the band edges' small steps from the k-mesh to the true extrema, and the spin–orbit shift", "the two mixed elements' chemical potentials differ as the energies of formation of AlN and GaN do, or as nearly as the contact allows", "in choosing the cells, any more or less N than a stoichiometric face has was priced at whichever end of the semiconductor's range of chemical potentials favours it least", "AlGaN₂ is an ordered crystal, which stands for the alloy with equal parts", "the search could add or remove outer atoms, so the element that meets the contact needn't be the one that usually ends this face"], "caution": "Some of these results are doubtful; see the notes after them.", "electron_barrier_eV": 1.93, "hole_barrier_eV": 2.26, "hse06_band_gap_eV": 4.18, "interface_energy_J_per_m2": 0.72, "interface_energy_with_no_reservoir_J_per_m2": 1.8, "values_are": "means over the cells", "cells_without_a_result": 0, "barrier_standard_error_eV": 0.34, "barrier_standard_error_is": "from these cells' scatter", "chemical_potentials_against_the_elements_eV": {"Al": -2.6, "Ga": -0.65, "N": -0.65, "Zr": -0.73, "Ru": -0.73}, "cells": [{"contact_face": "(111)", "contact_strains_percent": [4.2, 4.2], "area_angstrom2": 60.0, "formula": "Al27Ga29N63Ru20Zr25", "electron_barrier_eV": 2.27, "hole_barrier_eV": 1.91, "interface_energy_J_per_m2": 0.65, "rough_electron_barrier_at_the_opposite_face_eV": 1.29, "k_mesh": [4, 4, 1], "largest_force_eV_per_angstrom": 0.112, "relaxation_settled": true, "thickest_mixed_layer_angstrom": 1.6, "contact_atoms": 45, "contact_atoms_over_3.6_angstrom_from_the_semiconductors": 26, "structure_from_the_learned_potential": {"lattice_angstrom": [[6.291, 5.448, 0.0], [-7.864, 2.724, 0.0], [-2.937, -1.632, 35.263]], "species": ["Ru", "Ru", "Ru", "Zr", "Zr", "Zr", "N", "N", "Ru", "Ru", "N", "Ga", "Zr", "N", "N", "Zr", "N", "Zr", "N", "Ga", "N", "Ga", "N", "Ga", "N", "Ga", "Ga", "N", "Ga", "N", "N", "N", "Ga", "Al", "Al", "Al", "Al", "Al", "Al", "Al", "N", "N", "N", "N", "N", "N", "N", "Ga", "Ga", "Ga", "Ga", "Ga", "Ga", "Ga", "N", "N", "N", "N", "N", "N", "N", "Al", "Al", "Al", "Al", "Al", "Al", "Al", "N", "N", "N", "N", "N", "N", "N", "Ga", "Ga", "Ga", "Ga", "Ga", "Ga", "Ga", "N", "N", "N", "N", "N", "N", "N", "Al", "Al", "Al", "Al", "Al", "Al", "Al", "N", "N", "N", "N", "N", "N", "N", "Ga", "Ga", "Ga", "Ga", "Ga", "Ga", "Ga", "N", "N", "N", "N", "N", "N", "N", "Al", "Al", "Al", "Al", "Al", "Al", "N", "N", "N", "N", "N", "N", "N", "Zr", "Zr", "Zr", "Zr", "Ru", "Ru", "Ru", "Zr", "Zr", "Zr", "Ru", "Ru", "Ru", "Zr", "Zr", "Zr", "Ru", "Ru", "Ru", "Zr", "Zr", "Zr", "Ru", "Ru", "Ru", "Zr", "Zr", "Zr", "Ru", "Ru", "Ru", "Zr", "Zr", "Zr"], "cartesian_positions_angstrom": [[-2.419, 1.951, -13.058], [2.152, 2.363, -13.031], [-0.475, 6.151, -12.964], [-2.832, 4.605, -11.889], [2.055, 5.231, -11.716], [0.185, 0.693, -11.799], [4.188, 5.896, -11.731], [3.334, 3.414, -11.775], [-0.38, 3.358, -11.36], [-4.894, 2.673, -11.215], [-1.923, 6.645, -11.541], [4.686, 4.457, -9.989], [-2.378, 2.016, -10.274], [1.899, 6.562, -9.936], [0.821, 4.135, -9.974], [2.304, 2.463, -10.192], [-3.634, 3.886, -9.971], [-0.299, 6.183, -10.153], [-6.486, 3.15, -9.928], [0.076, 3.68, -8.118], [-1.576, 2.776, -7.522], [-3.258, 3.73, -7.99], [1.585, 2.658, -7.43], [-6.334, 3.466, -7.943], [0.032, 5.486, -7.391], [-1.533, 0.818, -7.944], [3.222, 3.69, -7.89], [-4.713, 2.721, -7.254], [1.688, 6.392, -7.945], [-7.877, 2.72, -7.154], [-3.166, 5.423, -7.15], [3.153, 5.46, -7.188], [-1.69, 6.376, -7.86], [-4.714, 2.723, -5.362], [-3.15, 5.433, -5.3], [-1.57, 2.735, -5.462], [0.006, 5.457, -5.424], [0.002, 0.006, -5.302], [1.576, 2.709, -5.437], [3.142, 5.455, -5.32], [-6.28, 3.644, -4.813], [3.127, 3.625, -4.812], [-3.128, 3.607, -4.819], [-1.563, 6.347, -4.804], [-1.576, 0.937, -4.818], [0.002, 3.63, -4.9], [1.557, 6.356, -4.813], [-6.291, 3.632, -2.846], [3.145, 3.632, -2.846], [-3.145, 3.632, -2.846], [-1.573, 6.356, -2.846], [-1.573, 0.908, -2.846], [0.0, 3.632, -2.846], [1.573, 6.356, -2.846], [-4.718, 2.724, -2.178], [-3.145, 5.448, -2.178], [-1.573, 2.724, -2.178], [0.0, 5.448, -2.178], [0.0, 0.0, -2.178], [1.573, 2.724, -2.178], [3.145, 5.448, -2.178], [-4.718, 2.724, -0.286], [-3.145, 5.448, -0.286], [-1.573, 2.724, -0.286], [0.0, 5.448, -0.286], [0.0, 0.0, -0.286], [1.573, 2.724, -0.286], [3.145, 5.448, -0.286], [-6.291, 3.632, 0.286], [3.145, 3.632, 0.286], [-3.145, 3.632, 0.286], [-1.573, 6.356, 0.286], [-1.573, 0.908, 0.286], [0.0, 3.632, 0.286], [1.573, 6.356, 0.286], [-6.291, 3.632, 2.252], [3.145, 3.632, 2.252], [-3.145, 3.632, 2.252], [-1.573, 6.356, 2.252], [-1.573, 0.908, 2.252], [0.0, 3.632, 2.252], [1.573, 6.356, 2.252], [-4.718, 2.724, 2.919], [-3.145, 5.448, 2.919], [-1.573, 2.724, 2.919], [0.0, 5.448, 2.919], [0.0, 0.0, 2.919], [1.573, 2.724, 2.919], [3.145, 5.448, 2.919], [-4.725, 2.734, 4.81], [-3.15, 5.457, 4.804], [-1.56, 2.727, 4.811], [-0.004, 5.44, 4.805], [0.011, 0.001, 4.804], [1.574, 2.724, 4.818], [3.143, 5.437, 4.811], [-6.298, 3.637, 5.42], [3.144, 3.622, 5.416], [-3.14, 3.641, 5.367], [-1.573, 6.357, 5.392], [-1.567, 0.899, 5.366], [0.009, 3.634, 5.414], [1.564, 6.358, 5.362], [-3.122, 3.664, 7.298], [1.54, 6.366, 7.291], [-1.558, 0.876, 7.297], [-1.575, 6.36, 7.338], [0.047, 3.622, 7.395], [-6.31, 3.676, 7.405], [3.114, 3.594, 7.399], [-1.575, 2.696, 7.936], [-4.692, 2.74, 7.941], [3.12, 5.464, 7.928], [-0.01, 5.463, 8.04], [-1.581, 8.155, 8.067], [-3.127, 5.455, 8.058], [1.571, 2.724, 8.166], [-1.626, 2.618, 9.766], [-4.594, 2.741, 9.769], [3.091, 5.547, 9.754], [-0.021, 5.498, 9.922], [-1.626, 8.118, 9.968], [-3.081, 5.458, 9.956], [-1.628, 0.863, 10.493], [-3.074, 3.632, 10.491], [1.55, 6.414, 10.484], [-0.247, 3.701, 10.507], [3.317, 3.816, 10.511], [-6.225, 3.38, 10.534], [-1.55, 6.346, 10.697], [1.567, 2.726, 10.726], [-5.714, 2.211, 12.242], [-1.483, 3.838, 12.26], [3.869, 4.851, 12.322], [-1.653, 6.393, 13.221], [1.538, 2.827, 13.474], [-3.199, 1.863, 13.558], [-0.47, 1.041, 14.16], [-3.846, 4.595, 14.173], [1.031, 5.372, 14.24], [-5.88, 2.722, 15.053], [-1.124, 3.748, 15.068], [3.707, 4.568, 15.08], [-1.626, 6.408, 15.977], [-3.174, 1.869, 16.0], [1.527, 2.763, 16.02], [1.019, 5.469, 16.879], [-0.552, 0.981, 16.865], [-3.745, 4.584, 16.876], [3.639, 4.581, 17.835], [-5.809, 2.773, 17.832], [-1.097, 3.69, 17.843], [-1.616, 6.403, 18.689], [-3.184, 1.865, 18.697], [1.53, 2.772, 18.736], [1.024, 5.428, 19.64], [-0.502, 1.006, 19.648], [-3.779, 4.618, 19.668], [3.558, 4.528, 20.544], [-5.812, 2.87, 20.539], [-1.002, 3.642, 20.564], [-1.609, 6.394, 21.396], [-3.163, 1.87, 21.365], [1.521, 2.823, 21.794]]}, "structure_relaxed_in_r2scan": {"lattice_angstrom": [[6.291, 5.448, 0.0], [-7.864, 2.724, 0.0], [-3.025, -1.72, 35.267]], "species": ["Ru", "Ru", "Ru", "Zr", "Zr", "Zr", "N", "N", "Ru", "Ru", "N", "Ga", "Zr", "N", "N", "Zr", "N", "Zr", "N", "Ga", "N", "Ga", "N", "Ga", "N", "Ga", "Ga", "N", "Ga", "N", "N", "N", "Ga", "Al", "Al", "Al", "Al", "Al", "Al", "Al", "N", "N", "N", "N", "N", "N", "N", "Ga", "Ga", "Ga", "Ga", "Ga", "Ga", "Ga", "N", "N", "N", "N", "N", "N", "N", "Al", "Al", "Al", "Al", "Al", "Al", "Al", "N", "N", "N", "N", "N", "N", "N", "Ga", "Ga", "Ga", "Ga", "Ga", "Ga", "Ga", "N", "N", "N", "N", "N", "N", "N", "Al", "Al", "Al", "Al", "Al", "Al", "Al", "N", "N", "N", "N", "N", "N", "N", "Ga", "Ga", "Ga", "Ga", "Ga", "Ga", "Ga", "N", "N", "N", "N", "N", "N", "N", "Al", "Al", "Al", "Al", "Al", "Al", "N", "N", "N", "N", "N", "N", "N", "Zr", "Zr", "Zr", "Zr", "Ru", "Ru", "Ru", "Zr", "Zr", "Zr", "Ru", "Ru", "Ru", "Zr", "Zr", "Zr", "Ru", "Ru", "Ru", "Zr", "Zr", "Zr", "Ru", "Ru", "Ru", "Zr", "Zr", "Zr", "Ru", "Ru", "Ru", "Zr", "Zr", "Zr"], "cartesian_positions_angstrom": [[-2.407, 1.968, -13.04], [2.18, 2.357, -13.044], [-0.424, 6.17, -12.97], [-2.837, 4.643, -11.87], [2.1, 5.241, -11.683], [0.182, 0.699, -11.776], [4.21, 5.898, -11.734], [3.328, 3.413, -11.77], [-0.409, 3.358, -11.306], [-4.885, 2.681, -11.22], [-1.893, 6.649, -11.612], [4.695, 4.463, -9.987], [-2.382, 2.034, -10.256], [1.905, 6.563, -9.929], [0.858, 4.136, -9.974], [2.316, 2.467, -10.181], [-3.63, 3.9, -9.949], [-0.29, 6.193, -10.173], [-6.494, 3.142, -9.914], [0.083, 3.681, -8.14], [-1.576, 2.775, -7.499], [-3.257, 3.732, -7.989], [1.588, 2.654, -7.417], [-6.338, 3.46, -7.953], [0.03, 5.487, -7.383], [-1.53, 0.821, -7.951], [3.214, 3.695, -7.899], [-4.715, 2.722, -7.24], [1.685, 6.396, -7.956], [-7.879, 2.718, -7.148], [-3.168, 5.432, -7.152], [3.148, 5.461, -7.184], [-1.686, 6.375, -7.876], [-4.716, 2.722, -5.363], [-3.147, 5.436, -5.308], [-1.572, 2.736, -5.474], [0.003, 5.451, -5.433], [-0.002, 0.007, -5.306], [1.576, 2.709, -5.447], [3.139, 5.454, -5.327], [-6.282, 3.644, -4.802], [3.13, 3.625, -4.801], [-3.13, 3.611, -4.81], [-1.561, 6.349, -4.793], [-1.578, 0.937, -4.806], [0.003, 3.627, -4.883], [1.554, 6.354, -4.803], [-6.291, 3.632, -2.846], [3.145, 3.632, -2.846], [-3.145, 3.632, -2.846], [-1.573, 6.356, -2.846], [-1.573, 0.908, -2.846], [0.0, 3.632, -2.846], [1.573, 6.356, -2.846], [-4.718, 2.724, -2.178], [-3.145, 5.448, -2.178], [-1.573, 2.724, -2.178], [0.0, 5.448, -2.178], [0.0, 0.0, -2.178], [1.573, 2.724, -2.178], [3.145, 5.448, -2.178], [-4.718, 2.724, -0.286], [-3.145, 5.448, -0.286], [-1.573, 2.724, -0.286], [0.0, 5.448, -0.286], [0.0, 0.0, -0.286], [1.573, 2.724, -0.286], [3.145, 5.448, -0.286], [-6.291, 3.632, 0.286], [3.145, 3.632, 0.286], [-3.145, 3.632, 0.286], [-1.573, 6.356, 0.286], [-1.573, 0.908, 0.286], [0.0, 3.632, 0.286], [1.573, 6.356, 0.286], [-6.291, 3.632, 2.252], [3.145, 3.632, 2.252], [-3.145, 3.632, 2.252], [-1.573, 6.356, 2.252], [-1.573, 0.908, 2.252], [0.0, 3.632, 2.252], [1.573, 6.356, 2.252], [-4.718, 2.724, 2.919], [-3.145, 5.448, 2.919], [-1.573, 2.724, 2.919], [0.0, 5.448, 2.919], [0.0, 0.0, 2.919], [1.573, 2.724, 2.919], [3.145, 5.448, 2.919], [-4.725, 2.733, 4.817], [-3.152, 5.457, 4.813], [-1.565, 2.726, 4.818], [-0.004, 5.441, 4.812], [0.009, 0.001, 4.812], [1.573, 2.722, 4.824], [3.141, 5.438, 4.818], [-6.296, 3.635, 5.409], [3.142, 3.625, 5.406], [-3.142, 3.642, 5.365], [-1.574, 6.357, 5.383], [-1.569, 0.899, 5.36], [0.007, 3.633, 5.398], [1.564, 6.36, 5.363], [-3.126, 3.663, 7.313], [1.547, 6.369, 7.307], [-1.564, 0.878, 7.306], [-1.576, 6.361, 7.339], [0.046, 3.614, 7.387], [-6.305, 3.675, 7.406], [3.11, 3.601, 7.404], [-1.573, 2.699, 7.927], [-4.695, 2.742, 7.954], [3.12, 5.463, 7.937], [-0.009, 5.454, 8.006], [-1.579, 8.159, 8.04], [-3.132, 5.46, 8.038], [1.57, 2.722, 8.138], [-1.626, 2.619, 9.774], [-4.59, 2.745, 9.803], [3.103, 5.544, 9.787], [-0.014, 5.48, 9.888], [-1.644, 8.129, 9.947], [-3.08, 5.46, 9.944], [-1.624, 0.872, 10.475], [-3.068, 3.641, 10.478], [1.541, 6.405, 10.481], [-0.24, 3.702, 10.503], [3.311, 3.803, 10.509], [-6.242, 3.384, 10.55], [-1.529, 6.352, 10.629], [1.559, 2.722, 10.767], [-5.859, 2.086, 12.177], [-1.487, 3.875, 12.243], [3.808, 4.712, 12.394], [-1.707, 6.326, 13.328], [1.519, 2.83, 13.518], [-3.257, 1.778, 13.522], [-0.51, 1.002, 14.168], [-3.91, 4.489, 14.197], [0.995, 5.332, 14.264], [-5.913, 2.658, 15.059], [-1.177, 3.651, 15.074], [3.646, 4.515, 15.13], [-1.682, 6.327, 16.003], [-3.217, 1.784, 16.01], [1.484, 2.7, 16.06], [0.959, 5.401, 16.914], [-0.597, 0.889, 16.88], [-3.78, 4.503, 16.905], [3.585, 4.51, 17.86], [-5.844, 2.681, 17.835], [-1.15, 3.6, 17.856], [-1.661, 6.325, 18.693], [-3.232, 1.786, 18.712], [1.485, 2.687, 18.747], [0.974, 5.349, 19.668], [-0.554, 0.915, 19.656], [-3.821, 4.535, 19.684], [3.518, 4.462, 20.535], [-5.846, 2.768, 20.522], [-1.069, 3.571, 20.546], [-1.661, 6.316, 21.418], [-3.21, 1.789, 21.42], [1.455, 2.748, 21.77]]}}, {"contact_face": "(110)", "contact_strains_percent": [5.5, -5.4], "area_angstrom2": 60.0, "formula": "Al28Ga28N64Ru21Zr25", "electron_barrier_eV": 1.59, "hole_barrier_eV": 2.6, "interface_energy_J_per_m2": 0.78, "rough_electron_barrier_at_the_opposite_face_eV": 1.03, "k_mesh": [6, 2, 1], "largest_force_eV_per_angstrom": 0.133, "relaxation_settled": true, "thickest_mixed_layer_angstrom": 1.4, "contact_atoms": 46, "contact_atoms_over_3.6_angstrom_from_the_semiconductors": 25, "structure_from_the_learned_potential": {"lattice_angstrom": [[4.718, 2.724, 0.0], [-7.864, 8.172, 0.0], [1.665, 1.105, 35.538]], "species": ["Ru", "Ru", "Ru", "Zr", "Ru", "Zr", "Zr", "Zr", "Ru", "Ru", "Ru", "N", "Zr", "N", "Zr", "Zr", "Zr", "N", "N", "Zr", "N", "N", "N", "Ga", "Ga", "Ga", "Ga", "N", "N", "N", "Ga", "N", "Ga", "N", "N", "N", "Ga", "Al", "Al", "Al", "Al", "Al", "Al", "Al", "N", "N", "N", "N", "N", "N", "N", "Ga", "Ga", "Ga", "Ga", "Ga", "Ga", "Ga", "N", "N", "N", "N", "N", "N", "N", "Al", "Al", "Al", "Al", "Al", "Al", "Al", "N", "N", "N", "N", "N", "N", "N", "Ga", "Ga", "Ga", "Ga", "Ga", "Ga", "Ga", "N", "N", "N", "N", "N", "N", "N", "Al", "Al", "Al", "Al", "Al", "Al", "Al", "N", "N", "N", "N", "N", "N", "N", "Ga", "Ga", "Ga", "Ga", "Ga", "Ga", "Ga", "N", "N", "N", "N", "N", "N", "N", "Al", "Al", "Al", "Al", "Al", "Al", "Al", "N", "N", "N", "N", "N", "N", "N", "Zr", "Zr", "Zr", "Zr", "Ru", "Ru", "N", "Zr", "Ru", "Ru", "Zr", "Ru", "Zr", "Zr", "Ru", "Ru", "Ru", "Ru", "Ru", "Zr", "Zr", "Zr", "Zr", "Ru", "Ru", "Ru", "Ru", "Zr", "Zr", "Zr", "Zr"], "cartesian_positions_angstrom": [[-4.275, 9.397, -13.727], [0.543, 2.574, -13.677], [-2.651, 3.87, -13.664], [-0.251, 5.283, -13.622], [-1.014, 8.046, -13.566], [-3.396, 6.69, -13.602], [2.931, 3.919, -13.525], [-6.657, 7.989, -13.476], [-1.875, 5.867, -11.56], [1.08, 4.634, -11.409], [-4.704, 7.461, -11.46], [3.009, 3.859, -11.266], [2.1, 1.901, -11.254], [-6.688, 8.1, -11.251], [-1.203, 3.267, -11.179], [-4.292, 4.63, -10.96], [-2.324, 8.634, -10.914], [-4.065, 9.374, -9.814], [-2.912, 3.467, -9.928], [4.464, 3.257, -9.982], [0.417, 2.628, -9.8], [-5.077, 6.31, -9.891], [-1.553, 6.835, -9.912], [0.061, 3.567, -8.087], [-1.594, 6.359, -8.07], [-4.779, 6.318, -8.026], [-3.145, 3.619, -8.039], [0.028, 0.022, -7.381], [0.002, 5.387, -7.408], [-3.17, 5.438, -7.368], [-3.217, 9.008, -7.986], [-1.542, 2.818, -7.248], [-6.178, 9.121, -7.709], [-4.712, 8.112, -7.223], [1.557, 2.723, -7.16], [-1.637, 8.174, -7.294], [3.108, 3.71, -7.301], [-4.691, 8.127, -5.333], [-3.152, 5.451, -5.446], [-1.573, 8.149, -5.404], [-1.574, 2.829, -5.336], [-0.006, 5.455, -5.458], [0.05, -0.042, -5.338], [1.529, 2.718, -5.266], [-6.279, 9.064, -4.822], [-4.723, 6.33, -4.823], [-3.142, 9.073, -4.821], [-3.17, 3.641, -4.841], [-1.576, 6.338, -4.857], [3.171, 3.647, -4.918], [0.004, 3.661, -4.795], [-6.291, 9.08, -2.846], [-4.718, 6.356, -2.846], [-3.145, 9.08, -2.846], [-3.145, 3.632, -2.846], [-1.573, 6.356, -2.846], [3.145, 3.632, -2.846], [0.0, 3.632, -2.846], [-4.718, 8.172, -2.178], [-3.145, 5.448, -2.178], [-1.573, 8.172, -2.178], [-1.573, 2.724, -2.178], [0.0, 5.448, -2.178], [0.0, 0.0, -2.178], [1.573, 2.724, -2.178], [-4.718, 8.172, -0.286], [-3.145, 5.448, -0.286], [-1.573, 8.172, -0.286], [-1.573, 2.724, -0.286], [0.0, 5.448, -0.286], [0.0, 0.0, -0.286], [1.573, 2.724, -0.286], [-6.291, 9.08, 0.286], [-4.718, 6.356, 0.286], [-3.145, 9.08, 0.286], [-3.145, 3.632, 0.286], [-1.573, 6.356, 0.286], [3.145, 3.632, 0.286], [0.0, 3.632, 0.286], [-6.291, 9.08, 2.252], [-4.718, 6.356, 2.252], [-3.145, 9.08, 2.252], [-3.145, 3.632, 2.252], [-1.573, 6.356, 2.252], [3.145, 3.632, 2.252], [0.0, 3.632, 2.252], [-4.718, 8.172, 2.919], [-3.145, 5.448, 2.919], [-1.573, 8.172, 2.919], [-1.573, 2.724, 2.919], [0.0, 5.448, 2.919], [0.0, 0.0, 2.919], [1.573, 2.724, 2.919], [-4.721, 8.178, 4.804], [-3.142, 5.444, 4.797], [-1.573, 8.173, 4.804], [-1.571, 2.723, 4.815], [0.002, 5.444, 4.805], [0.002, 0.006, 4.8], [1.575, 2.724, 4.813], [-6.297, 9.079, 5.412], [-4.713, 6.359, 5.37], [-3.15, 9.091, 5.386], [-3.148, 3.63, 5.394], [-1.573, 6.354, 5.381], [3.152, 3.625, 5.406], [0.003, 3.629, 5.402], [-4.696, 6.361, 7.302], [-3.154, 9.116, 7.325], [-1.579, 6.343, 7.325], [-3.162, 3.63, 7.349], [3.162, 3.616, 7.359], [0.004, 3.63, 7.358], [1.561, 0.91, 7.371], [-1.577, 8.191, 7.941], [-1.583, 2.712, 8.002], [-4.706, 8.174, 8.002], [-3.149, 5.453, 8.024], [-0.019, 5.446, 8.034], [1.586, 2.726, 8.049], [-7.852, 8.167, 8.125], [-1.554, 8.214, 9.765], [-1.617, 2.712, 9.858], [-4.689, 8.114, 9.85], [-0.054, 5.446, 9.922], [-3.154, 5.475, 9.921], [1.612, 2.751, 9.925], [-7.803, 8.161, 10.051], [-3.174, 3.629, 10.454], [-0.037, 3.592, 10.467], [-4.752, 6.344, 10.478], [-1.589, 6.44, 10.494], [3.187, 3.654, 10.605], [-6.207, 9.098, 10.59], [-3.146, 9.019, 10.65], [-2.078, 7.576, 12.368], [-0.09, 2.67, 12.449], [-4.926, 9.32, 12.387], [-3.207, 3.785, 12.587], [-4.286, 6.326, 12.598], [2.423, 3.707, 12.686], [-1.289, 4.179, 13.41], [-5.729, 7.069, 14.711], [1.442, 1.685, 14.782], [-3.376, 8.406, 14.77], [3.813, 3.044, 14.785], [-0.196, 7.144, 14.862], [0.535, 4.417, 14.866], [-2.451, 5.7, 14.848], [-1.791, 2.9, 15.013], [2.164, 3.65, 17.221], [-7.245, 7.748, 17.163], [-0.971, 5.044, 17.22], [-4.102, 6.404, 17.195], [-0.177, 2.284, 17.218], [-4.894, 9.118, 17.151], [-3.324, 3.674, 17.238], [-1.751, 7.79, 17.199], [1.387, 1.618, 19.55], [-3.328, 8.444, 19.552], [-1.744, 2.969, 19.535], [-0.172, 7.094, 19.572], [3.738, 2.966, 19.591], [-5.679, 7.119, 19.575], [0.601, 4.319, 19.577], [-2.525, 5.728, 19.581]]}, "structure_relaxed_in_r2scan": {"lattice_angstrom": [[4.718, 2.724, 0.0], [-7.864, 8.172, 0.0], [1.671, 1.16, 35.417]], "species": ["Ru", "Ru", "Ru", "Zr", "Ru", "Zr", "Zr", "Zr", "Ru", "Ru", "Ru", "N", "Zr", "N", "Zr", "Zr", "Zr", "N", "N", "Zr", "N", "N", "N", "Ga", "Ga", "Ga", "Ga", "N", "N", "N", "Ga", "N", "Ga", "N", "N", "N", "Ga", "Al", "Al", "Al", "Al", "Al", "Al", "Al", "N", "N", "N", "N", "N", "N", "N", "Ga", "Ga", "Ga", "Ga", "Ga", "Ga", "Ga", "N", "N", "N", "N", "N", "N", "N", "Al", "Al", "Al", "Al", "Al", "Al", "Al", "N", "N", "N", "N", "N", "N", "N", "Ga", "Ga", "Ga", "Ga", "Ga", "Ga", "Ga", "N", "N", "N", "N", "N", "N", "N", "Al", "Al", "Al", "Al", "Al", "Al", "Al", "N", "N", "N", "N", "N", "N", "N", "Ga", "Ga", "Ga", "Ga", "Ga", "Ga", "Ga", "N", "N", "N", "N", "N", "N", "N", "Al", "Al", "Al", "Al", "Al", "Al", "Al", "N", "N", "N", "N", "N", "N", "N", "Zr", "Zr", "Zr", "Zr", "Ru", "Ru", "N", "Zr", "Ru", "Ru", "Zr", "Ru", "Zr", "Zr", "Ru", "Ru", "Ru", "Ru", "Ru", "Zr", "Zr", "Zr", "Zr", "Ru", "Ru", "Ru", "Ru", "Zr", "Zr", "Zr", "Zr"], "cartesian_positions_angstrom": [[-4.18, 9.398, -13.734], [0.533, 2.557, -13.673], [-2.626, 3.868, -13.673], [-0.236, 5.263, -13.562], [-0.984, 8.035, -13.638], [-3.368, 6.69, -13.556], [2.948, 3.851, -13.443], [-6.572, 8.034, -13.435], [-1.85, 5.855, -11.591], [1.059, 4.576, -11.397], [-4.641, 7.513, -11.455], [3.05, 3.819, -11.214], [2.087, 1.928, -10.933], [-6.653, 8.124, -11.284], [-1.267, 3.23, -11.154], [-4.292, 4.615, -10.911], [-2.233, 8.632, -10.922], [-3.881, 9.348, -9.816], [-2.944, 3.462, -9.894], [4.568, 3.201, -9.891], [0.394, 2.952, -9.887], [-5.039, 6.325, -9.888], [-1.485, 6.83, -9.911], [0.071, 3.573, -8.062], [-1.58, 6.371, -8.074], [-4.766, 6.35, -8.02], [-3.147, 3.624, -8.014], [0.004, 0.014, -7.337], [-0.003, 5.397, -7.369], [-3.155, 5.446, -7.348], [-3.207, 9.011, -7.93], [-1.545, 2.798, -7.243], [-6.123, 9.117, -8.045], [-4.72, 8.124, -7.212], [1.553, 2.692, -7.169], [-1.609, 8.17, -7.276], [3.089, 3.68, -7.378], [-4.711, 8.149, -5.36], [-3.151, 5.459, -5.445], [-1.571, 8.156, -5.402], [-1.572, 2.801, -5.342], [-0.007, 5.45, -5.45], [0.049, -0.024, -5.384], [1.538, 2.697, -5.306], [-6.285, 9.064, -4.78], [-4.72, 6.341, -4.802], [-3.14, 9.08, -4.805], [-3.164, 3.643, -4.822], [-1.574, 6.342, -4.825], [3.161, 3.644, -4.858], [0.004, 3.652, -4.783], [-6.291, 9.08, -2.846], [-4.718, 6.356, -2.846], [-3.145, 9.08, -2.846], [-3.145, 3.632, -2.846], [-1.573, 6.356, -2.846], [3.145, 3.632, -2.846], [0.0, 3.632, -2.846], [-4.718, 8.172, -2.178], [-3.145, 5.448, -2.178], [-1.573, 8.172, -2.178], [-1.573, 2.724, -2.178], [0.0, 5.448, -2.178], [0.0, 0.0, -2.178], [1.573, 2.724, -2.178], [-4.718, 8.172, -0.286], [-3.145, 5.448, -0.286], [-1.573, 8.172, -0.286], [-1.573, 2.724, -0.286], [0.0, 5.448, -0.286], [0.0, 0.0, -0.286], [1.573, 2.724, -0.286], [-6.291, 9.08, 0.286], [-4.718, 6.356, 0.286], [-3.145, 9.08, 0.286], [-3.145, 3.632, 0.286], [-1.573, 6.356, 0.286], [3.145, 3.632, 0.286], [0.0, 3.632, 0.286], [-6.291, 9.08, 2.252], [-4.718, 6.356, 2.252], [-3.145, 9.08, 2.252], [-3.145, 3.632, 2.252], [-1.573, 6.356, 2.252], [3.145, 3.632, 2.252], [0.0, 3.632, 2.252], [-4.718, 8.172, 2.919], [-3.145, 5.448, 2.919], [-1.573, 8.172, 2.919], [-1.573, 2.724, 2.919], [0.0, 5.448, 2.919], [0.0, 0.0, 2.919], [1.573, 2.724, 2.919], [-4.722, 8.179, 4.812], [-3.144, 5.442, 4.807], [-1.573, 8.172, 4.812], [-1.571, 2.722, 4.825], [0.0, 5.444, 4.813], [-0.002, 0.006, 4.809], [1.573, 2.722, 4.823], [-6.298, 9.078, 5.401], [-4.713, 6.361, 5.363], [-3.149, 9.09, 5.374], [-3.149, 3.628, 5.387], [-1.574, 6.352, 5.372], [3.149, 3.625, 5.401], [0.003, 3.63, 5.396], [-4.697, 6.362, 7.312], [-3.155, 9.114, 7.329], [-1.577, 6.34, 7.331], [-3.164, 3.626, 7.357], [3.161, 3.612, 7.374], [0.001, 3.628, 7.371], [1.561, 0.908, 7.377], [-1.577, 8.187, 7.914], [-1.586, 2.711, 7.987], [-4.706, 8.175, 7.983], [-3.147, 5.449, 8.001], [-0.019, 5.444, 8.022], [1.581, 2.722, 8.033], [-7.85, 8.165, 8.099], [-1.556, 8.213, 9.756], [-1.621, 2.699, 9.867], [-4.685, 8.117, 9.858], [-0.066, 5.444, 9.938], [-3.162, 5.48, 9.917], [1.609, 2.741, 9.937], [-7.806, 8.152, 10.056], [-3.179, 3.631, 10.441], [-0.045, 3.591, 10.45], [-4.755, 6.344, 10.432], [-1.6, 6.443, 10.472], [3.181, 3.642, 10.544], [-6.202, 9.09, 10.564], [-3.136, 9.012, 10.602], [-2.067, 7.606, 12.356], [-0.116, 2.692, 12.444], [-4.974, 9.306, 12.409], [-3.163, 3.819, 12.56], [-4.27, 6.358, 12.607], [2.403, 3.733, 12.693], [-1.268, 4.227, 13.429], [-5.719, 7.112, 14.722], [1.465, 1.697, 14.809], [-3.336, 8.464, 14.793], [3.873, 3.044, 14.758], [-0.16, 7.171, 14.885], [0.569, 4.465, 14.84], [-2.391, 5.729, 14.821], [-1.737, 2.912, 15.012], [2.221, 3.694, 17.166], [-7.201, 7.792, 17.141], [-0.923, 5.084, 17.196], [-4.068, 6.452, 17.153], [-0.118, 2.333, 17.176], [-4.85, 9.166, 17.125], [-3.279, 3.722, 17.206], [-1.717, 7.823, 17.168], [1.445, 1.666, 19.45], [-3.281, 8.488, 19.446], [-1.701, 3.008, 19.453], [-0.135, 7.134, 19.465], [3.793, 3.018, 19.525], [-5.625, 7.157, 19.515], [0.641, 4.36, 19.534], [-2.486, 5.77, 19.535]]}}], "notes_on_the_results": {"notes": ["in cells 1 and 2 the two interfaces together hold much more N than the semiconductor's formula gives, as the search could add and remove atoms; a real contact with less N to draw on could have another barrier", "in 1 of its 2 cells the two crystals have mixed, so the interface isn't abrupt: the barrier there is that of the mixed layer found, and not of the contact's own crystal and face, and the interface energy includes the heat of that reaction, as far as this thin cell and short search let it go", "the search could add or remove atoms at the chemical potentials given, as if from a reservoir, and the interface energy includes what that gained; had the two crystals been their only source, with pure elements left over or the alloy's proportions shifted, the same cells would give 1.80 J/m², or less if those elements reacted in turn"]}, "run_times": ["structure search with the learned potential PET-MAD, 3 runs (159 to 166 atoms): 838 to 974 s each on 16 vCPUs (AMD EPYC).", "r²SCAN relaxation in our DFT code, 2 runs (164 to 166 atoms): 192 to 953 s each on 16 vCPUs (AMD EPYC).", "r²SCAN single point in our DFT code (164 atoms): 468 s on 16 vCPUs (AMD EPYC).", "r²SCAN single point in our DFT code (166 atoms): 142 s on 16 vCPUs (AMD EPYC)."]}